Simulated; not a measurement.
{"formula": "Cs4CeO4", "space_group": "C2/m", "property": "band gap", "method": {"name": "HSE06, without phonons or spin–orbit coupling, but for the values that name the coupling", "program": "dft", "known_error": "In our three tests on gaps that end in an empty f level, HSE06 without spin–orbit coupling lay 0 to 1.1 eV above the measured optical gap."}, "notes": ["Coordinates of k are in the reciprocal axes of the conventional cell."], "caution": "The crystal's structure or ground state is in some doubt; see the notes after the results.", "structure": {"cell": {"a": 13.613, "b": 3.752, "c": 9.949, "beta": 121.12}, "sites": [["Cs", "4i", 0.2045, 0, 0.8049], ["Cs", "4i", 0.4012, 0, 0.6102], ["Ce", "2a", 0, 0, 0], ["O", "4i", 0.1514, 0, 0.2378], ["O", "4i", 0.4273, 0, 0.0682]], "relaxed_in": "r²SCAN+rVV10", "starting_structure": "a calculated one from the Alexandria database"}, "values": {"band_gap_eV": 3.47, "gap_type": "indirect", "valence_top_at": "zone-boundary point k = (0, 0, 0.5)", "conduction_bottom_at": "Γ", "least_direct_gap_eV": 3.75, "least_direct_gap_at": "zone-boundary point k = (0, 0, 0.5)", "band_gap_with_spin_orbit_eV": 3.4}, "ground_state": {"method": "r²SCAN+rVV10", "program": "dft", "energy_above_hull_meV_per_atom": 0, "band_gap_eV": 2.5, "magnetic_order": "none"}, "notes_on_the_results": {"notes": ["The gap with spin–orbit coupling is HSE06's, less the 0.07 eV that the coupling takes from the gap in r²SCAN on this structure.", "The remaining notes are on the crystal's structure and ground state.", "The crystal's strongest bonds, judged by their lengths, formed layers before its relaxation, and now form a three-dimensional network."]}, "run_times": {"this_property": ["HSE06 single point with band energies (9 atoms, 54 k-points, bands at 7 k-points): 95 s on 16 vCPUs (Intel Xeon).", "r²SCAN single point, 2 runs (9 atoms): 10 s (48 k-points) and 22 s (200 k-points) on 4 vCPUs (Intel Xeon).", "r²SCAN single point with band energies, 3 runs (9 atoms, 48 k-points): from 12 s (bands at 22 k-points) to 21 s (bands at 89 k-points) on 4 vCPUs (Intel Xeon), summing to 48 s.", "r²SCAN+SOC single point with band energies (9 atoms, 48 k-points, with a search for the band edges over many further k-points): 15 s on 16 vCPUs (Intel Xeon).", "Together these used 35 vCPU-minutes.", "Of these, the runs added for a study of the band edges with spin–orbit coupling (methods run: r²SCAN, r²SCAN+SOC) used 9.3 vCPU-minutes.", "A calculation may also rest on runs that weren't added for it."]}}